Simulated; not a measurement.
{"formula": "Sn3Ge", "space_group": "P-4m2", "property": "dilute substitutional solute", "of": {"solute": "Au"}, "method": {"name": "r²SCAN supercell, relaxed in a fixed cell and corrected for its strain", "program": "dft", "known_error": "In pure non-magnetic metals, plain r²SCAN missed 22 measured heats of solution by 0.13 eV on average and up to 0.5, 32 changes of volume by 0.6 Å³ and up to 3.8, with transition metals' the worst, and 18 bindings with a vacancy by 0.07 eV and up to 0.2, and all three heats at saturation were 0.3 to 0.7 eV too high; no compound was checked."}, "notes": ["One atom of Au took the place of one of Ge or Sn in a supercell of 48 atoms that repeats every 11.9 Å, and the atoms were relaxed in the fixed cell. Each of three unlike sites was calculated.", "No site between the atoms was calculated. Each relaxation kept its starting symmetry, so a lower form with less would have been missed. Zero-point motion and the entropy of vibrations are left out.", "An element's sites are numbered in the order in which the structure lists them.", "The values leave out spin–orbit coupling.", "The remaining notes are on the crystal's structure and ground state.", "r²SCAN puts grey tin, the reference for Sn, about 0.1 eV per atom too far below white tin, the metal (against the real difference in Mehl et al., arXiv:2010.07168). So a metal's formation energy can be about 0.1 eV too high for each Sn atom, as our fit to measured intermetallics also finds, with a wide scatter. That changes its energy above the hull only where elemental Sn is a competing phase."], "structure": {"cell": {"a": 4.486, "c": 6.37}, "sites": [["Sn", "1a", 0, 0, 0], ["Sn", "2g", 0, 0.5, 0.266], ["Ge", "1c", 0.5, 0.5, 0.5]], "relaxed_in": "r²SCAN", "starting_structure": "an ordered model of a disordered alloy, made by putting other elements into a structure from the Materials Project or the Crystallography Open Database and relaxing it with the learned potential PET-OMat"}, "values": {"replaces": "Ge", "heat_of_solution_from_its_element_eV": 0.41, "chemical_potential_of_the_replaced_atom_for_that_heat_from_its_element_eV": 0.0, "heat_of_solution_at_saturation_eV": 0.7, "change_of_volume_Å3_per_solute_atom": -0.2}, "ground_state": {"method": "r²SCAN", "program": "dft", "energy_above_hull_meV_per_atom": 40, "magnetic_order": "none"}, "notes_on_the_results": {"notes": ["Its heat of solution on Ge is 0.41 eV, counted from fcc Au (space group Fm-3m). That is for the growth of the host that favours the solute most, with a chemical potential, counted from the element at 0 K, of 0.00 eV for Ge, in equilibrium with elemental Sn. It would be 0.52 eV on Sn1 and 0.64 eV on Sn2, in the growth that favours each. At saturation the heat on Ge is 0.70 eV, with chemical potentials, counted from the elements at 0 K, of −0.29 eV for Au and 0.00 eV for Ge, in equilibrium with elemental Sn and solid Au₂Sn₃ from our own calculations. That heat depends on how stable solid Au₂Sn₃ really is, for which only a predicted structure was used. The higher that is, the less dissolves. The host lies 40 meV per atom above its competing phases, which set the chemical potentials. Its own atoms' are on average that much higher, and one element's may be several times that, which would shift the heats.", "Relaxing moves the nearest atoms: 4 Sn by 0.03 Å inwards on average. By the cell's stress and the host's bulk modulus, each atom of Au would hardly change the crystal's volume, by −0.2 Å³. No moment was put on the solute."]}, "run_times": {"this_property": ["Choice of a supercell: 3 s on 16 vCPUs (Intel Xeon).", "r²SCAN single point, 6 runs: from 22 s (4 atoms, 1,152 k-points) to 4.0 min (48 atoms, 96 k-points) on 16 vCPUs (AMD EPYC), summing to 12 min.", "r²SCAN relaxation in a fixed cell, 6 runs (48 atoms, 12 k-points): from 42 s (4 steps) to 2.5 min (6 steps) on 16 vCPUs (AMD EPYC), summing to 7.3 min.", "Together these used 5.3 vCPU-hours.", "Its runs, timed or not, include those on the perfect crystal, but not any shared ones behind its elements' energies and its competing phases."]}}